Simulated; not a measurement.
{"formula": "PtSe", "space_group": "P4_2/mmc", "property": "effective masses", "method": {"name": "r²SCAN without spin–orbit coupling or phonons, as the bare bands' conductivity masses, averaged over each edge's carriers at 300 K", "program": "The DFT code and BoltzTraP2 26.3.1"}, "notes": ["A carrier's mass is the harmonic mean over directions.", "The distance to the next band is the least at one k-point, among the states within 0.1 eV of the edge.", "Spin–orbit coupling on its heavy atoms can change the masses markedly.", "The remaining notes are on the crystal's structure and ground state.", "The ground state's two gaps alone don't show whether spin–orbit coupling has inverted the bands."], "caution": "Some of these results are doubtful; see the notes after them.", "values": {"electron_mass_mₑ": 0.65, "electron_masses_by_direction_mₑ": {"in the ab plane": 0.72, "along c": 0.54}, "electron_density_of_states_mass_mₑ": 0.66, "effective_density_of_conduction_states_at_300_K_per_cm3": 1.4e+19, "conduction_bottom_at": "M", "distance_to_the_next_conduction_band_eV": 1.74, "hole_mass_mₑ": 0.61, "hole_masses_by_direction_mₑ": {"in the ab plane": 1.1, "along c": 0.32}, "hole_density_of_states_mass_mₑ": 1.2, "effective_density_of_valence_states_at_300_K_per_cm3": 3.5e+19, "valence_top_at": "X", "distance_to_the_next_valence_band_eV": 0.0}, "structure": {"cell": {"a": 3.669, "c": 6.433}, "sites": [["Pt", "2c", 0, 0.5, 0], ["Se", "2e", 0, 0, 0.25]], "relaxed_in": "r²SCAN", "starting_structure": "a calculated one, made by putting other elements into a structure from the Materials Project or the Crystallography Open Database and relaxing it with the learned potential PET-OMat"}, "ground_state": {"method": "r²SCAN", "program": "dft", "energy_above_hull_meV_per_atom": 17, "magnetic_order": "none"}, "notes_on_the_results": {"notes": ["With spin–orbit coupling the valence top is at M, so the holes' masses may differ from these.", "The gap of these bands, 0.20 eV, is well under HSE06's with spin–orbit coupling, 1.07, so their edges may be other states than the real ones, or have other shapes.", "The remaining notes are on the crystal's structure and ground state.", "In r²SCAN, a gap as narrow as this crystal's is often half the real one, or less."], "on_the_method": {"known_error": "These bands' gap is far from HSE06's, which our tests don't cover, and a light band's mass can then be off by a factor of two or more."}}, "run_times": {"this_property": ["r²SCAN single point with band energies, 6 runs (4 atoms, 294 k-points): from 4 s (bands at 72 k-points) to 10 s (bands at 320 k-points) on 4 vCPUs (AMD EPYC), summing to 42 s.", "BoltzTraP2, band interpolation and Boltzmann transport (4 atoms, 3 bands, 780 irreducible k-points): 36 s on 4 vCPUs (Intel Xeon).", "Together these used 5.2 vCPU-minutes."]}}